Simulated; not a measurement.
{"formula": "SrSc2In9", "space_group": "P4/mmm", "property": "relaxed structure and formation energy", "method": {"name": "r²SCAN", "program": "dft", "known_error": "On alloys and other crystals with few anions or none in our tests, it missed measured formation enthalpies by 0.05 eV per atom and volumes by 1.5% on average. Its competing phases and elements may have used any of our builds. Put on one zero, their energies agreed within 0.13 meV per atom in nine of ten, but about one magnetic run in fifty ended in another state."}, "notes": ["A learned potential took the relaxation's first steps, and DFT finished it. No distortion of lower symmetry was looked for, except any that an order of spins or orbitals brings, so the crystal may be unstable against one.", "The hull is built from a list of measured and predicted phases of these elements, in the same method. Most of those were relaxed by a learned potential and then loosely by DFT, which in a few left the potential's cell as it was.", "In our tests the cohesive energies of 22 transition metals missed by 0.4 eV per atom on average, and a compound carries its elements' errors in proportion.", "The states at the Fermi level are averaged over about 0.1 eV.", "A label such as In1 counts that element's sites, in the structure's order.", "The formation energy is relative to fcc Sr (ferromagnetic in r²SCAN, unlike the real metal; the moments lower that metal by about 8 meV per Sr atom), hcp Sc (ferromagnetic in r²SCAN, unlike the real metal; the moments lower that metal by about 40 meV per Sc atom) and tetragonal In.", "Our list of phases has no other structure of this formula, so none was compared."], "structure": {"cell": {"a": 4.602, "c": 13.809}, "sites": [["Sr", "1a", 0, 0, 0], ["Sc", "2g", 0, 0, 0.3446], ["In", "1c", 0.5, 0.5, 0], ["In", "2e", 0, 0.5, 0.5], ["In", "2h", 0.5, 0.5, 0.3381], ["In", "4i", 0, 0.5, 0.1813]], "relaxed_in": "r²SCAN", "before_relaxation": {"source": "a guess, made by putting other elements into a known structure and scaling its cell", "space_group": "P4/mmm", "cell": {"a": 4.619, "c": 13.868}, "sites": [["Sr", "1a", 0, 0, 0], ["Sc", "2g", 0, 0, 0.3403], ["In", "1c", 0.5, 0.5, 0], ["In", "2e", 0, 0.5, 0.5], ["In", "2h", 0.5, 0.5, 0.3357], ["In", "4i", 0, 0.5, 0.1744]]}}, "values": {"formation_energy_eV_per_atom": -0.384, "energy_above_hull_meV_per_atom": 43, "cohesive_energy_eV_per_atom": 3.0, "band_gap_eV": 0.0, "states_at_fermi_level_per_eV_per_atom": 0.5, "unenhanced_sommerfeld_coefficient_mJ_per_K2_per_mol_of_atoms": 1.17, "density_g_per_cm3": 6.88, "volume_Å3_per_atom": 24.37, "magnetic_order": "none", "dimensions_of_bonding": 3, "is_polar": false, "nearest_neighbours_Å": {"Sc–In": 3.15, "In–In": 3.16, "Sr–In": 3.25}, "neighbours": {"Sr": "12 In (4 at 3.25 and 8 at 3.40 Å) [cuboctahedron]", "Sc": "12 In (4 at 3.15, 4 at 3.22 and 4 at 3.26 Å) [cuboctahedron]", "In1": "4 Sr at 3.25 Å and 8 In at 3.40 Å [cuboctahedron]", "In2": "4 Sc at 3.15 Å and 8 In (4 at 3.21 and 4 at 3.25 Å) [cuboctahedron]", "In3": "8 In (4 at 3.16 and 4 at 3.21 Å) and 4 Sc at 3.26 Å [cuboctahedron]", "In4": "8 In (2 at 3.16, 4 at 3.25 and 2 at 3.40 Å), 2 Sc at 3.22 Å and 2 Sr at 3.40 Å [cuboctahedron]"}, "lowest_mixture_of_other_formulas": [{"formula": "ScIn3", "space_group": "Pm-3m", "share_of_atoms": 0.667, "formation_energy_eV_per_atom": -0.396, "structure_is_from": "the Materials Project"}, {"formula": "SrIn4", "space_group": "I4/mmm", "share_of_atoms": 0.208, "formation_energy_eV_per_atom": -0.407, "structure_is_from": "the Materials Project"}, {"formula": "SrIn2", "space_group": "P6_3/mmc", "share_of_atoms": 0.125, "formation_energy_eV_per_atom": -0.621, "structure_is_from": "the Materials Project"}], "energy_above_that_mixture_meV_per_atom": 43}, "notes_on_the_results": {"notes": ["No lower state came from starting with parallel or opposed spins."]}, "run_times": {"relaxation_and_ground_state": ["The learned potential PET-MAD, first guess at the structure, which DFT may not use (12 atoms): 13 s on 4 vCPUs (AMD EPYC).", "r²SCAN single point, 6 runs (12 atoms): from 13 s (128 k-points, light settings) to 32 s (128 k-points, spin-polarised, light settings) on 4 vCPUs (AMD EPYC), summing to 2.2 min.", "r²SCAN single point, 4 runs (24 atoms, 64 k-points, spin-polarised, light settings): 11 to 17 s each on 16 vCPUs (AMD EPYC), summing to 54 s.", "r²SCAN relaxation, 2 runs (12 atoms): 11 s (128 k-points, 5 steps) and 12 s (324 k-points, 4 steps) on 16 vCPUs (AMD EPYC).", "r²SCAN single point with band energies (12 atoms, 144 k-points, bands at 102 k-points): 15 s on 16 vCPUs (AMD EPYC).", "Together these used 34 vCPU-minutes."]}}